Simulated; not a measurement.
{"formula": "Ca4FeO5", "space_group": "C2/m", "property": "band gap", "method": {"name": "HSE06, without phonons or spin–orbit coupling", "program": "dft", "known_error": "In our tests on 44 magnetic insulators of 3d metals, HSE06 missed the measured gap, mostly an edge of absorption, by 0.7 eV on average, and was usually too wide."}, "notes": ["Whether the gap is direct is judged in the zone of the magnetic cell, which is 4 times as large as the crystal's primitive cell and folds its bands.", "Excitations within a partly filled d shell can absorb light far below this gap.", "The remaining notes are on the crystal's structure and ground state.", "r²SCAN+U can choose the wrong magnetic order, or give one to a crystal that really has none.", "With a U, an order of the d orbitals can distort a crystal far more than it really does."], "caution": "The crystal's structure or ground state is in some doubt; see the notes after the results.", "structure": {"cell": {"a": 10.411, "b": 4.744, "c": 7.349, "beta": 134.12}, "sites": [["Ca", "4i", 0.2062, 0, 0.6062], ["Ca", "4i", 0.4005, 0, 0.1975], ["Fe", "2a", 0, 0, 0], ["O", "2b", 0, 0.5, 0], ["O", "4i", 0.0908, 0, 0.8128], ["O", "4i", 0.299, 0, 0.3966]], "relaxed_in": "r²SCAN+U (U = 2.5 eV on Fe)", "starting_structure": "a calculated one from the Alexandria database"}, "values": {"band_gap_eV": 3.45, "gap_type": "direct", "least_direct_gap_eV": 3.45, "sizes_of_the_largest_moments_within_atomic_spheres_μB": {"Fe": 3.48}}, "ground_state": {"method": "r²SCAN+U", "program": "dft", "energy_above_hull_meV_per_atom": 36, "band_gap_eV": 2.95, "magnetic_order": "antiferromagnetic"}, "notes_on_the_results": {"notes": ["The remaining notes are on the crystal's structure and ground state.", "The crystal's relaxation began in space group I4 with 10 atoms in the primitive cell, and didn't keep that symmetry.", "The lowest calculated mixture of competing phases rests on the fitted energy of Fe, with which that metal's compounds are usually off by 0.1 eV for each of its atoms, and seldom by over 0.3. Alloys and other metal-rich compounds of Fe are left out in r²SCAN+U, and one of them might lower the mixture."]}, "run_times": {"this_property": ["HSE06 single point with band energies, 2 runs (40 atoms, 16 k-points, bands at 4 k-points, spin-polarised): 80 to 82 s each on 32 vCPUs (AMD EPYC).", "PBEsol+U single point, 2 runs (40 atoms, 4 k-points, spin-polarised): 16 to 22 s each on 4 vCPUs (AMD EPYC).", "PBEsol+U search for the lowest filling of the orbitals (40 atoms, 4 k-points, spin-polarised, light settings): 66 s on 4 vCPUs (AMD EPYC).", "Together these used 93 vCPU-minutes."]}}